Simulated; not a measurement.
{"step": "Ge• + NH₃ → Ge–NH₂ + H", "site": "a dangling bond on Ge, backed by two O and one Ge", "place": "1.1 Å into the amorphous GeO₂ from interface 1, Ge(001) under GeO₂", "stack": "GeO₂ on Ge(001) (model 2)", "series": ["a molecule that passivates one dangling bond and frees an H atom (at H100, a dangling bond on Ge, backed by two O and one Ge) in a stack of GeO₂ on Ge(001) (model 2), by the molecule"], "model": "The clean cell has 192 atoms and is 11.4 × 11.4 Å in the plane. It repeats 18 Å of Ge and 10 Å of amorphous GeO₂, with no vacuum. In the plane the Ge has r²SCAN's lattice constant (a = 5.677 Å). The film is one small, fully bonded network of about 3.7 g/cm³, which stands in for the glass. The channel's atoms with one, two and three bonds to O number 3, 6 and 1 at interface 1, and 3, 3 and 4 at interface 2. The cell is one of 48 networks that were annealed by switching bonds under a model of springs, with four H atoms on chosen sorts of site. The learned potential PET-MAD relaxed the lowest, and r²SCAN chose among eight for a low energy, a clean gap, a small field in the channel and a usual density. The cell was aged until 47 anneals and pushes with PET-MAD proposed nothing that r²SCAN put 0.01 eV lower. r²SCAN then relaxed its atoms and its period. A real interface has many local structures, and this is only one.", "method": "Plane-wave PAW DFT in our DFT code, with waves that fade out about a cutoff of 510 eV and end at 561, the one k-point (¼, ¼, ¼) and 0.01 eV of Gaussian smearing. A model of springs sketched routes for this step, with its possible partners and the sides from which they meet. PET-MAD and another learned potential followed those, and proposed 4 routes. The meta-GGA r²SCAN took a single point at each one's top, and relaxed the ends of each, with all atoms free in a fixed lattice. It ran a climbing-image nudged elastic band of five inner images on 1 of them. The values in the screened hybrid HSE06, the double range-separated hybrid HISS, the long-range corrected hybrid LC-ωPBE, r²SCAN+rVV10 and the GGA RPBE are single points on r²SCAN's structures. The periodic images of each stage's fitted dipole are removed by this study's own model of layered dielectrics. Every functional's start, top and end were solved with a search for lower electronic states. This is one step at one site of one model, and another mechanism can be lower. The energies have no vibrations, tunnelling or temperature.", "known_errors": "Against 10 measured activation energies of H₂'s reaction with dangling bonds and of the H's loss, with zero-point terms, HSE06 was 0.35 eV off on average (16% of their size). That missed our marks, but beat predicting no change between like cases. The others' mean misses were: HISS 0.36 eV (17%), r²SCAN 0.39 eV (18%). At the Si and Ge of a channel, its barriers counted from H₂ in the gas were on average 0.33 eV too low (21%), and its energies to free an H atom 0.48 eV too high (18%). Some of the measured barriers count from H₂ dissolved in the oxide, which could move that first error by 0.1 eV (6%) either way. Those are all in Si, SiGe, SiC or SiO₂, and no other material's, passivant's or step's energy was checked. In 162 cases drawn at random, a wider search from another seed found a top over 0.1 eV lower in r²SCAN for 11, by up to 1.05 eV (65% of its barrier). In 124 cases, VASP's r²SCAN barrier on the same structures differed by 0.01 eV on average (0.9%).", "notes": ["In r²SCAN the step between the relaxed ends differs from its name, as Ge99–N193 is bonded at both ends.", "In r²SCAN the H that is given off ends bonded to O165, and not as a free atom.", "The hybrids' values are single points on r²SCAN's path.", "In HSE06, HISS, r²SCAN, r²SCAN+rVV10 and RPBE throughout the step a carrier stays in the stack's own bands, or on atoms further from the site, so the reacting atoms have another charge than the cell's, and the energies have no correction.", "In LC-ωPBE the start has spin or a change of bonds elsewhere in the stack. Its energy then depends on this thin cell, so no barrier or reaction energy uses it.", "In LC-ωPBE the top has spin or a change of bonds elsewhere in the stack. Its energy then depends on this thin cell, so no barrier or reaction energy uses it.", "In LC-ωPBE the end has spin or a change of bonds elsewhere in the stack. Its energy then depends on this thin cell, so no barrier or reaction energy uses it."], "conventions": "The reaction energy is the end's less the start's. Each is this route's own local minimum, with the reactants or the products side by side, and their lowest form can lie well under it. Atoms keep their numbers in the clean stack, but for added ones and the site's own H, which follow those, and z runs across the layers. Each near atom is given in one periodic image, so a bond may cross the cell's edge. An IAO charge is an atom's charge in our DFT code's intrinsic atomic orbitals.", "bonds_in_r²SCAN": {"broken": ["N193–H196"], "formed": ["O165–H196"]}, "barrier_eV": {"HSE06": 1.54, "HISS": 1.63, "r²SCAN": 1.52, "r²SCAN+rVV10": 1.51, "RPBE": 1.49}, "reverse_barrier_eV": {"HSE06": 1.05, "HISS": 1.13, "r²SCAN": 1.05, "r²SCAN+rVV10": 1.06, "RPBE": 1.0}, "reaction_energy_eV": {"HSE06": 0.49, "HISS": 0.51, "r²SCAN": 0.46, "r²SCAN+rVV10": 0.45, "RPBE": 0.48}, "agreement_of_the_functionals": {"spread_of_the_barrier": "0.14 eV, or 9% of HSE06's barrier", "all_give_the_reaction_energy_one_sign": true}, "paths": {"r²SCAN": {"distance_along_it_angstrom": [0.0, 1.19, 2.14, 2.95, 3.82, 4.3, 5.2], "uncorrected_energy_eV": [0.0, 0.18, 1.52, 0.95, 0.59, 0.53, 0.46], "lengths_angstrom": {"Ge99–N193": [1.98, 1.97, 1.87, 1.78, 1.81, 1.82, 1.81], "O165–H196": [2.58, 2.13, 1.16, 0.98, 0.98, 0.99, 1.0], "N193–H196": [1.03, 1.03, 1.45, 2.35, 2.81, 2.78, 2.61]}}}, "hydrogen's_vibrations_in_r²SCAN": {"moving_atoms_with_all_others_held": ["H196"], "harmonic_modes_per_cm": {"start": [1132, 1246, 3159], "top": ["1201i", 1102, 1846], "end": [697, 1152, 3058]}, "zero_point_energy_to_add_eV": {"barrier": {"H": -0.16, "D": -0.114}, "reverse_barrier": {"H": -0.121, "D": -0.086}, "reaction_energy": {"H": -0.039, "D": -0.028}}}, "rates": {"about": "Estimates as (kT/h) exp(−barrier/kT), with any zero-point term above, and with no entropy or tunnelling. They are for atoms that already lie as at that end, so the supply of a reactant isn't in them. A barrier under 0.15 eV has none, nor has a path with no top between its ends, or an end that is held or that lies over a dip. The isotope ratio is from the harmonic partition functions of the modes above. An error of 0.1 eV is a factor of 18 at 125 °C, and of 6 at 400 °C.", "forward at 125 °C": {"log10_per_second": {"HSE06": -4.5, "HISS": -5.7, "r²SCAN": -4.3, "r²SCAN+rVV10": -4.2, "RPBE": -3.9}, "spread_in_decades": 1.8, "rate_over_that_with_D_for_every_moving_H": 4.0}, "forward at 400 °C": {"log10_per_second": {"HSE06": 2.8, "HISS": 2.1, "r²SCAN": 3.0, "r²SCAN+rVV10": 3.0, "RPBE": 3.2}, "spread_in_decades": 1.1, "rate_over_that_with_D_for_every_moving_H": 2.4}, "reverse at 125 °C": {"log10_per_second": {"HSE06": 1.2, "HISS": 0.1, "r²SCAN": 1.2, "r²SCAN+rVV10": 1.0, "RPBE": 1.8}, "spread_in_decades": 1.7, "rate_over_that_with_D_for_every_moving_H": 3.1}, "reverse at 400 °C": {"log10_per_second": {"HSE06": 6.2, "HISS": 5.6, "r²SCAN": 6.2, "r²SCAN+rVV10": 6.1, "RPBE": 6.6}, "spread_in_decades": 1.0, "rate_over_that_with_D_for_every_moving_H": 2.1}}, "electrons_in_HSE06": {"gap of Ge, eV": 0.67, "start": {"iao_charges": {"N193": -0.68, "H194": 0.34, "H195": 0.33, "H196": 0.35, "Ge99": 1.14}, "hirshfeld_spins": {"Ge2": 0.04, "Ge77": 0.03, "Ge82": 0.02, "Ge125": 0.02}}, "top": {"iao_charges": {"N193": -0.8, "H194": 0.32, "H195": 0.3, "H196": 0.39, "Ge99": 1.11}, "hirshfeld_spins": {"Ge2": 0.07, "Ge125": 0.04, "Ge82": 0.03, "Ge77": 0.03}}, "end": {"iao_charges": {"N193": -0.87, "H194": 0.32, "H195": 0.32, "H196": 0.4, "Ge99": 1.11}, "hirshfeld_spins": {"Ge2": 0.04, "Ge77": 0.03, "Ge82": 0.03, "Ge125": 0.03}}}, "ends_in_r²SCAN": {"start": [{"atom": "N193", "bonds_angstrom": {"H195": 1.021, "H194": 1.023, "H196": 1.031, "Ge99": 1.979}, "bond_angles_degrees": [105.4, 105.6, 106.3, 107.7, 114.7, 116.2]}, {"atom": "H194", "bonds_angstrom": {"N193": 1.023}}, {"atom": "H195", "bonds_angstrom": {"N193": 1.021}}, {"atom": "H196", "bonds_angstrom": {"N193": 1.031}}, {"atom": "Ge99", "bonds_angstrom": {"O133": 1.744, "O165": 1.757, "N193": 1.979, "Ge96": 2.449}, "bond_angles_degrees": [93.7, 102.5, 107.7, 111.5, 112.5, 127.7]}], "end": [{"atom": "N193", "bonds_angstrom": {"H194": 1.014, "H195": 1.016, "Ge99": 1.812}, "bond_angles_degrees": [106.4, 113.3, 114.4]}, {"atom": "H194", "bonds_angstrom": {"N193": 1.014}}, {"atom": "H195", "bonds_angstrom": {"N193": 1.016}}, {"atom": "H196", "bonds_angstrom": {"O165": 0.996}}, {"atom": "Ge99", "bonds_angstrom": {"O133": 1.756, "N193": 1.812, "O165": 1.915, "Ge96": 2.447}, "bond_angles_degrees": [94.4, 100.7, 100.9, 111.2, 121.5, 126.0]}]}, "near_atoms_in_r²SCAN_angstrom": {"start": {"H196": [-0.25, 1.08, 0.88], "O165": [0.16, -0.64, -1.0], "N193": [-1.24, 0.83, 0.82], "Ge99": [-1.52, -0.15, -0.88], "H195": [-1.44, 0.31, 1.68], "H194": [-1.77, 1.7, 0.91], "O166": [0.96, -0.74, 1.83], "O154": [1.05, 2.44, 0.92], "Ge126": [0.63, -1.72, -2.34], "O134": [3.09, -0.76, -0.09], "O140": [-0.93, -2.74, 1.45], "Ge91": [2.67, -0.54, 1.58], "O133": [-2.56, -1.51, -0.55], "Ge108": [-0.02, -1.9, 2.7], "O138": [-0.99, -2.28, -2.78], "Ge130": [-2.53, -2.61, 0.79], "O152": [1.5, -3.1, -1.68], "Ge119": [0.1, 3.88, 0.5], "O189": [-0.99, -0.84, 3.7], "O185": [-1.33, 3.61, 1.47], "O181": [-0.58, 3.83, -1.1], "Ge96": [-2.83, 1.14, -2.5], "O135": [-4.19, 0.4, 0.63], "O180": [-3.46, -1.85, 2.1], "O144": [-3.27, 0.96, 3.13], "Ge115": [-4.14, -0.26, 2.24], "O172": [-3.83, 2.24, -1.46], "O170": [-4.57, 3.12, 1.15]}, "top, those over 0.1 Å from the start": {"H196": [0.0, 0.0, 0.0], "O165": [-0.02, -0.56, -1.01], "N193": [-1.13, 0.6, 0.7], "Ge99": [-1.84, -0.12, -0.87], "H195": [-1.34, 0.16, 1.59], "H194": [-1.25, 1.59, 0.86], "O166": [1.04, -0.84, 1.85], "O154": [1.23, 2.39, 0.86], "O134": [2.92, -0.62, -0.13], "O140": [-0.92, -2.69, 1.34], "O133": [-2.68, -1.63, -0.66], "Ge119": [0.21, 3.79, 0.54], "O185": [-1.17, 3.44, 1.56], "Ge96": [-2.97, 1.19, -2.56], "O172": [-3.97, 2.27, -1.51]}, "end, those over 0.1 Å from the start": {"H196": [0.53, -0.88, -0.04], "O165": [0.09, -0.73, -0.92], "N193": [-1.39, 0.57, 0.98], "Ge99": [-1.69, -0.06, -0.7], "H195": [-0.41, 0.8, 1.15], "H194": [-1.92, 1.4, 1.21], "O166": [0.99, -0.88, 1.65], "O154": [1.09, 2.35, 0.94], "O134": [3.01, -0.68, -0.11], "O133": [-2.6, -1.56, -0.66], "Ge119": [0.1, 3.75, 0.54], "O185": [-1.3, 3.52, 1.55], "O144": [-3.34, 1.05, 3.16], "Ge115": [-4.03, -0.23, 2.22], "O172": [-3.91, 2.24, -1.53]}}, "run_times": ["r²SCAN relaxation in our DFT code (192 atoms): 68 s on 16 vCPUs (AMD EPYC).", "r²SCAN single point with a search for lower states in our DFT code, 5 runs (191 to 195 atoms): 164 to 499 s each on 16 vCPUs (AMD EPYC, Intel Xeon, Intel Xeon 6975P-C).", "sketches of the reaction's routes from a model of springs: 4 s on 2 vCPUs (AMD EPYC).", "searches for saddles and their ends with a learned potential, and not DFT (195 atoms): 38 s on one shared H100.", "r²SCAN single point in our DFT code, 4 runs (195 atoms): 130 to 183 s each on 16 vCPUs (AMD EPYC).", "r²SCAN relaxation of a reaction's end in our DFT code, 11 runs (191 to 195 atoms): 223 to 2,087 s each on 16 vCPUs (AMD EPYC, AMD EPYC 9755, Intel Xeon).", "search of the reaction's routes with the learned potential PET-MAD (195 atoms): 956 s on 16 vCPUs (AMD EPYC).", "r²SCAN elastic band in our DFT code (195 atoms): 1,410 s on 32 vCPUs (AMD EPYC).", "HSE06 single point with a search for lower states in our DFT code, 5 runs (191 to 195 atoms): 773 to 3,679 s each on 32 vCPUs (AMD EPYC, Intel Xeon).", "HISS single point with a search for lower states in our DFT code, 5 runs (191 to 195 atoms): 790 to 2,323 s each on 32 vCPUs (AMD EPYC, AMD EPYC 9755).", "RPBE single point with a search for lower states in our DFT code, 5 runs (191 to 195 atoms): 227 to 514 s each on 16 vCPUs (AMD EPYC, Intel Xeon, Intel Xeon Platinum 8488C).", "r²SCAN+rVV10 single point with a search for lower states in our DFT code, 5 runs (191 to 195 atoms): 323 to 491 s each on 16 vCPUs (AMD EPYC, Intel Xeon).", "LC-ωPBE single point with a search for lower states in our DFT code, 5 runs (191 to 195 atoms): 2,213 to 7,988 s each on 32 vCPUs (AMD EPYC, Intel Xeon).", "r²SCAN displacements of hydrogen in our DFT code, 3 runs (195 atoms): 417 to 1,327 s each on 16 vCPUs (AMD EPYC, Intel Xeon)."]}